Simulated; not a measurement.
{"formula": "BN0.964Sb0.036", "space_group": "P2_1/m", "property": "random alloy", "of": {"alloy": "BN1-xSbx", "x": 0.036}, "method": {"name": "r²SCAN+rVV10 on a special quasirandom cell of 112 atoms, at 0 K and without the entropy of mixing; the gap is HSE06's without spin–orbit coupling, self-consistent on one k-point, plus what a dense mesh adds in the end members, and with degenerate band edges averaged", "program": "The DFT code, and icet 4.0 for the arrangement", "known_error": "We have no test on such alloys, and in our tests on seven alloys with a gap and no moments, whose interaction parameters were between 0 and 0.25 eV, those lay 0.03 eV from measured or fitted values on average, usually above."}, "notes": ["In our tests two codes' mixing energies differed by up to 1.3 meV per atom, which here would be 0.08 eV in the interaction parameter.", "The cell holds only 2 Sb atoms, so it is a rough stand-in for a random alloy."], "caution": "Some of these results are doubtful; see the notes after them.", "structure": {"cell": {"a": 2.499, "b": 10.722, "c": 2.499, "beta": 120}, "sites": [["B", "2e", 0.1667, 0.25, 0.3333], [{"N": 0.964, "Sb": 0.036}, "2e", 0.3333, 0.25, 0]], "relaxed_in": "r²SCAN+rVV10", "starting_structure": "one between the relaxed BN and BSb, both begun in the structure of BN, which is a measured one from the Crystallography Open Database"}, "values": {"band_gap_eV": null, "end_members_gaps_in_this_structure_eV": {"BN": 5.52, "BSb": 0.31}, "mixing_energy_meV_per_atom": 61.8, "interaction_parameter_eV_per_shared_site": 3.588, "formation_energy_eV_per_atom": -1.267, "density_g_per_cm3": 2.36, "volume_Å3_per_atom": 10.09, "volume_above_vegards_law_percent": 56.8, "mean_lengths_of_the_given_structures_bonds_Å": {"B–N": 2.17, "B–Sb": 2.78}}, "ground_state": {"method": "r²SCAN+rVV10", "program": "dft", "energy_above_hull_meV_per_atom": 92}, "notes_on_the_results": {"notes": ["The cell didn't keep the structure that is given, since its atoms moved up to 2.7 Å from their sites and it was strained by 63%, so its values are those of a distorted form.", "Its gap in HSE06 has no value. A band edge is unlike the end members', and varies so much between k-points that the gap can only be estimated. By HSE06's levels, and the semilocal ones at further k-points, it's about 1.8 eV or less.", "By a learned potential, BSb would distort in this structure and gain 158 meV per atom. Its energy and volume leave that out, while the alloy's cell was free to distort, so the mixing energy may be too low, and the departure from Vegard's law may be the distortion's.", "Among measured and predicted phases the hull is of BN (P6_3/mmc), B6Sb (R-3m) and Sb, and lies 30 meV per atom below the end members in this structure, from which the mixing energy is taken.", "The distances are means over each shared site's nearest atom in the structure that is given, and leave out any bond that the cell has formed since.", "The structure is the supercell's average, in BN's symmetry, and the atoms lie up to 2.73 Å from its sites. A learned potential took the relaxation's first steps, and DFT finished it.", "The formation energy is relative to α-rhombohedral B, N₂ molecules and rhombohedral Sb."]}, "run_times": {"this_property": ["r²SCAN+rVV10 single point, 2 runs (4 atoms): 3 s (224 k-points) and 4 s (324 k-points, spin-polarised) on 4 vCPUs.", "r²SCAN+rVV10 relaxation, 3 runs (4 atoms): from 6 s (324 k-points, 2 steps) to 31 s (324 k-points, 10 steps) on 4 vCPUs (Intel Xeon), summing to 43 s.", "r²SCAN+rVV10 single point with band energies, 5 runs (4 atoms): from 3 s to 5 s (both of those: 28 k-points, bands at 7 k-points) on 4 vCPUs (Intel Xeon), summing to 21 s.", "The learned potential PET-MAD, first guess at the structure, which DFT may not use (4 atoms): 17 s on 4 vCPUs (AMD EPYC).", "r²SCAN+rVV10 single point, 5 runs (4 atoms): from 4 s (147 k-points, spin-polarised, light settings) to 13 s (224 k-points) on 4 vCPUs (Intel Xeon), summing to 37 s.", "r²SCAN+rVV10 relaxation, 5 runs (4 atoms): from 8 s (108 k-points, 5 steps) to 30 s (256 k-points, spin-polarised, 9 steps) on 4 vCPUs (Intel Xeon), summing to 87 s.", "r²SCAN+rVV10 relaxation (112 atoms, 2×2×2 k-mesh, 8 steps): 26 s on 16 vCPUs (AMD EPYC).", "r²SCAN+rVV10 single point with band energies, 6 runs (4 atoms, 324 k-points): from 4 s (bands at 39 k-points) to 9 s (bands at 62 k-points) on 4 vCPUs (Intel Xeon), summing to 35 s.", "r²SCAN+rVV10 single point with band energies (112 atoms, 1 k-point, bands at 39 k-points): 80 s on 16 vCPUs (Intel Xeon).", "The learned potential PET-MAD, relaxations of the shaken end members, with the choice of their supercell (112 atoms): 4.9 min on 4 vCPUs (AMD EPYC).", "HSE06 single point with band energies, 4 runs (4 atoms, bands at 7 k-points): from 4 s (192 k-points) to 34 s (256 k-points) on 16 vCPUs (Intel Xeon), summing to 54 s.", "icet and the learned potential PET-MAD, search for a special quasirandom structure, and its relaxation to start DFT from (112 atoms): 2.9 min on 4 vCPUs (Intel Xeon).", "r²SCAN+rVV10 relaxation, unconverged (112 atoms, 2×2×2 k-mesh, 15 steps): 64 s on 16 vCPUs (AMD EPYC).", "r²SCAN+rVV10+SOC single point with band energies, 2 runs (4 atoms, 28 k-points, bands at 7 k-points): 4 to 47 s each on 4 vCPUs (Intel Xeon).", "HSE06 single point with unfolded bands (112 atoms, 1 k-point, bands at 6 k-points): 13 min on 16 vCPUs (Intel Xeon).", "Together these used 5.3 vCPU-hours.", "Its runs, timed or not, include those on its pure end members."]}}